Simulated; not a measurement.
{"formula": "TiCrAs", "space_group": "P-62m", "property": "magnetic ground state among collinear orders", "method": {"name": "r²SCAN", "program": "dft", "known_error": "On metals of V to Ni other than oxides and halides in our tests, it told rightly whether a magnet has a net moment or is an antiferromagnet in 82 of 96, made strong magnets' net moments 14% too large on average, and gave moments to 13 of 22 that have no magnetic order."}, "notes": ["The moments are spins alone, and a site's is that within a sphere whose radius is about 0.4 of its atom's shortest bond.", "A label such as As1 counts that element's sites, in the structure's order.", "The polarisation is averaged over about 0.1 eV.", "Moments that are too large can reverse the polarisation's sign, as they do in iron.", "r²SCAN puts the magnetic metals Cr, Fe and Co too low in energy beside many of their compounds, so one that has been made can seem unstable, most of all where that element is among its competing phases.", "In our tests r²SCAN made most magnetic metals' net moments too large, a few by over half. A weak moment can be several times too large, and even a large one may not be real.", "r²SCAN's large moments on Cr made several metals' volumes over 5% too large in our tests."], "caution": "Some of these results are doubtful; see the notes after them.", "structure": {"cell": {"a": 6.491, "c": 3.683}, "sites": [["Ti", "3f", 0.415, 0, 0], ["Cr", "3g", 0.7517, 0, 0.5], ["As", "1a", 0, 0, 0], ["As", "2d", "1/3", "2/3", 0.5]], "relaxed_in": "r²SCAN", "starting_structure": "a calculated one from the Materials Project"}, "values": {"magnetic_order": "ferrimagnetic", "kind_of_order_is_decided_in_this_method": true, "net_moment_μB_per_formula_unit": 2.1, "magnetisation_T": 0.55, "site_moments_μB": {"Ti": -0.55, "Cr": 2.55, "As1": -0.06}, "spin_polarisation_at_fermi_level_percent": 51, "list_of_orders": [{"order": "parallel spins on Cr with Ti opposed", "energy_meV_per_magnetic_atom": 0}, {"order": "spins opposed in 2/3 of the Cr–Cr pairs at 2.79 Å, none at 3.68 Å and 1/3 at 4.31 Å", "energy_meV_per_magnetic_atom": 50}, {"order": "spins opposed in none of the Cr–Cr pairs at 2.79 Å, half at 3.68 Å and none at 4.31 Å", "energy_meV_per_magnetic_atom": 69}, {"order": "spins opposed in none of the Cr–Cr pairs at 2.79 Å, none at 3.68 Å and 2/3 at 4.31 Å", "energy_meV_per_magnetic_atom": 109}]}, "ground_state": {"method": "r²SCAN", "program": "dft", "energy_above_hull_meV_per_atom": 82}, "notes_on_the_results": {"notes": ["By their coarse meshes of k-points, the list's energies can be several meV off.", "This is the lowest state found from 17 collinear starts. The list's distances and energies, per Cr, are from rougher runs with fewer k-points, on the structure relaxed from parallel spins. With the two compared states relaxed and with the full k-points, the best other state whose large spins aren't parallel lies 39 meV per Cr higher. The list leaves out further states, from +120 up."]}}